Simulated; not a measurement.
{"formula": "AgSO4", "space_group": "I-4", "property": "refractive index and optical absorption", "method": {"name": "r²SCAN by independent particles, moved to HSE06's gap, without excitons, local fields, phonons or spin–orbit coupling", "program": "dft", "known_error": "We have no test on magnets, and in our tests on 54 other crystals with direct gaps over 1.2 eV, it missed the refractive index measured below the gap by 3% on average."}, "notes": ["The onsets share the error of HSE06's gap. We have no test on such magnets, and in our tests on 44 magnetic insulators of 3d metals HSE06 missed the measured gap by 0.7 eV on average.", "The remaining notes are on the crystal's structure and ground state.", "r²SCAN can choose the wrong magnetic order, or give one to a crystal that really has none."], "caution": "Some of these results are doubtful; see the notes after them.", "structure": {"cell": {"a": 5.907, "c": 4.637}, "sites": [["Ag", "2a", 0, 0, 0], ["S", "2c", 0, 0.5, 0.25], ["O", "8g", 0.13, 0.3388, 0.0688]], "relaxed_in": "r²SCAN", "starting_structure": "a calculated one from the Alexandria database"}, "values": {"refractive_index_at_long_wavelengths": 2.13, "electronic_permittivity": 4.52, "refractive_index_at_589_nm": 4.2, "refractive_index_at_589_nm_by_polarisation": {"across c": 4.62, "along c": 3.2}, "birefringence_at_long_wavelengths": 0.368, "birefringence_at_589_nm": 1.415, "abbe_number": null, "onset_of_direct_absorption_at_1_per_μm_eV": 2.08, "onset_above_band_gap_eV": 0.18, "onset_of_direct_absorption_at_10_per_μm_eV": 2.08, "direct_absorption_at_589_nm_per_μm": 27, "efficiency_of_an_ideal_solar_cell_0.5_μm_thick_by_direct_absorption_percent": 16.6}, "ground_state": {"method": "r²SCAN", "program": "dft", "energy_above_hull_meV_per_atom": 20, "magnetic_order": "antiferromagnetic"}, "notes_on_the_results": {"notes": ["Every transition is moved up by 1.29 eV, which makes the least direct gap 2.08 eV, as in HSE06. The band gap in HSE06 is 1.90 eV, and without phonons nothing is absorbed between the two.", "The transition across r²SCAN's least direct gap is forbidden or nearly so: its Kane energy 2|p|²/m is under 0.01 eV. No transition at that point up to 3.0 eV higher has a mean Kane energy of 1 eV. But absorption is strong just above that gap, so the transition across the least direct gap doesn't describe the edge.", "Up to 9 eV, the mean ε₂, smoothed by 0.1 eV, has peaks of 6.4 at 2.2 eV, 8.9 at 2.9 eV, 1.7 at 4.7 eV and 1.1 at 5.9 eV.", "Light of 589 nm lies above the direct gap, so the index there is the real part of a complex one, which we haven't tested and which can change fast with the wavelength. The mean index doesn't rise from 656 nm to 486, where it is 2.68 and 2.42, so it has no Abbe number.", "Sunlight (AM1.5G) offers 17.0 mA/cm² above the band gap of 1.90 eV, of which a film 500 nm thick on a mirror, with no reflection at its front, absorbs 11.3 by direct transitions. With only the radiative loss of a perfect absorber with that gap, a film's efficiency would be 16.6%. That is as uncertain as the absorption near the edge.", "The shift exceeds the gap that it corrects, so the strength of the absorption near the edge is uncertain. Where that absorption is strong, the index is uncertain too, even at long wavelengths. In a magnet one shift for all transitions is crude, and those within an ion's own shell, which colour many such crystals, are missing. Local fields, which are strong in a molecule or a molecular ion, would lower the index most along its bonds, and can halve the birefringence.", "The remaining notes are on the crystal's structure and ground state.", "The crystal lies 20 meV per atom above another structure of this formula, one from the Materials Project in space group C2/c.", "Another structure of this formula, one from the Materials Project in space group P-1, lies 15 meV per atom below the crystal.", "Without a U, the gap in r²SCAN of a compound with moments on an open d shell can be several times too narrow."]}, "run_times": {"this_property": ["HSE06 single point with band energies (12 atoms, 54 k-points, bands at 4 k-points, spin-polarised): 20 s on 16 vCPUs (AMD EPYC).", "r²SCAN single point with independent-particle optics (12 atoms, 648 k-points, 324-point k-mesh for the optics, 85 bands, k·p interpolation between the k-points, spin-polarised): 36 s on 16 vCPUs (AMD EPYC).", "r²SCAN single point with independent-particle optics (12 atoms, 648 k-points, 1 k-point for the optics, 16 empty bands, spin-polarised): 58 s on 16 vCPUs (Intel Xeon).", "Together these used 30 vCPU-minutes."]}}